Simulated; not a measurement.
{"series": "Capture at the levels of Mg_Si–P_Si in β-Si₃N₄", "what_changes": "the charge", "about": "These values are gathered from the members' own records, and the series may have further members that aren't given here. A pair of members is compared in the methods that have both. The methods disagree on it if two put it in opposite orders, each by more than any stated margin, and it's otherwise too close to tell if one is within that margin. Signs are counted likewise. A percentage is null where the mean size is within the margin. Agreement between methods doesn't show that they're right.", "quantities": [{"quantity": "the level above the valence band, in eV", "methods_and_checks": ["DFT, in supercells of 120 to 224 sites, with the screened hybrid HSE06, r²SCAN with 1/ε∞ of exact exchange (DD-r²SCAN), the middle-range hybrid HISS and plain r²SCAN. Each has its own band edges and its own curves, along the line between the two charges' minima. A small v is a vacancy. HSE06's levels passed their lab check, missing 55 measured ones, mostly in Si, Ge and GaN, by 0.13 eV on average (10% of the gap), while HISS's and r²SCAN's failed it. HSE06's differences within a host missed by 0.14 eV, nearly their own mean size, its only three in oxides were about 0.4 eV too shallow, and no gate oxide or silicon nitride was checked."], "members": [{"member": "(+1/0)", "DD-r²SCAN": 0.65, "HISS": 0.53}, {"member": "(0/-1)", "HSE06": 0.9, "DD-r²SCAN": 1.49, "HISS": 1.38, "r²SCAN": 0.4}, {"member": "(-1/-2)", "note": "-2 is never the stable charge. Its own record has further notes.", "HSE06": 5.62, "DD-r²SCAN": 6.18, "HISS": 6.28, "r²SCAN": 4.89}]}, {"quantity": "the mean of the two charges' relaxation energies, in eV", "methods_and_checks": ["DFT, in supercells of 120 to 224 sites, with the screened hybrid HSE06, r²SCAN with 1/ε∞ of exact exchange (DD-r²SCAN), the middle-range hybrid HISS and plain r²SCAN. Each has its own band edges and its own curves, along the line between the two charges' minima. A small v is a vacancy. These missed their lab check: 20 in HSE06, mostly in GaN, were too large by 0.17 eV on average (53% of their mean), as an offset and not a factor, though changes within a host were good to 28%."], "members": [{"member": "(+1/0)", "note": "HSE06's, DD-r²SCAN's and HISS's rest on an extended curve.", "HSE06": 0.67, "DD-r²SCAN": 0.83, "HISS": 0.94}, {"member": "(0/-1)", "note": "HSE06's and r²SCAN's rest on an extended curve.", "HSE06": 0.85, "DD-r²SCAN": 0.96, "HISS": 1.01, "r²SCAN": 0.65}, {"member": "(-1/-2)", "note": "-2 is never the stable charge. Its own record has further notes. HSE06's, DD-r²SCAN's, HISS's and r²SCAN's rest on an extended curve.", "HSE06": 1.74, "DD-r²SCAN": 1.74, "HISS": 1.95, "r²SCAN": 1.68}], "agreement": {"margin": 0.03, "all methods": {"on_each_member's_sign": {"agree": 3, "disagree": 0}, "on_each_pair's_order": {"agree": 3, "disagree": 0}}, "DD-r²SCAN against HSE06": {"on_each_member's_sign": {"agree": 3, "disagree": 0}, "on_each_pair's_order": {"agree": 3, "disagree": 0}, "mean_difference": 0.09, "mean_absolute_difference_as_percent_of_the_mean_size": 8.3, "mean_absolute_difference_in_changes_between_members_as_percent_of_their_mean_size": 15.0}, "HISS against HSE06": {"on_each_member's_sign": {"agree": 3, "disagree": 0}, "on_each_pair's_order": {"agree": 3, "disagree": 0}, "mean_difference": 0.213, "mean_absolute_difference_as_percent_of_the_mean_size": 19.6, "mean_absolute_difference_in_changes_between_members_as_percent_of_their_mean_size": 10.3}, "r²SCAN against HSE06": {"on_each_member's_sign": {"disagree": 0}, "on_each_pair's_order": {"disagree": 0}, "mean_difference": -0.13, "mean_absolute_difference_as_percent_of_the_mean_size": 10.0, "mean_absolute_difference_in_changes_between_members_as_percent_of_their_mean_size": 15.7}}}, {"quantity": "the classical barrier to capturing a hole, in eV, where the level is in the gap and the curves give one under 2.5", "methods_and_checks": ["DFT, in supercells of 120 to 224 sites, with the screened hybrid HSE06, r²SCAN with 1/ε∞ of exact exchange (DD-r²SCAN), the middle-range hybrid HISS and plain r²SCAN. Each has its own band edges and its own curves, along the line between the two charges' minima. A small v is a vacancy. These missed their lab check: half of 16 in HSE06 were 0.12 to 2.3 eV where the measured activation energy is under 0.09, so a high one doesn't show that the real capture is slow."], "members": [{"member": "(+1/0)", "note": "HSE06's, DD-r²SCAN's and HISS's rest on an extended curve.", "DD-r²SCAN": 0.0, "HISS": 0.04}, {"member": "(0/-1)", "note": "HSE06's, DD-r²SCAN's, HISS's and r²SCAN's rest on an extended curve.", "HSE06": 0.01, "HISS": 0.05, "r²SCAN": 0.01}, {"member": "(-1/-2)", "note": "-2 is never the stable charge. Its own record has further notes. HSE06's is over 2.5."}]}]}